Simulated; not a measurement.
{"formula": "BiO(IO3)", "space_group": "Pca2_1", "property": "point defect", "of": {"defect": "Sn on Bi's site"}, "method": {"name": "HSE06 supercell at one k-point, with the atoms held where r²SCAN+rVV10 left them after a search in PBEsol, and corrected for its size", "program": "VASP 6.6.1, with our DFT code for the band gap and the permittivities, and pydefect 0.10.1 for the correction"}, "notes": ["Charges from +1 to −1 were calculated, in a supercell of 96 atoms whose images lie 11.4 Å apart. There, at one mean-value k-point, away from Γ, VASP relaxed nine defect structures with PBEsol, and then, with r²SCAN+rVV10, the best at each charge that the defect held. A relaxation stops, often at its first step in the second functional, once it is predicted to gain under 4 meV more in the first or 8 meV in the second, and that gain is counted. One that runs out of steps may have up to 50 meV left. The size correction (after Kumagai and Oba) uses a static permittivity of 17 to 41 by axis.", "Only the nearest neighbours are listed, so longer bonds may be left out.", "In such a compound of Bi, HSE06's gap may be too wide as well as too narrow, and the levels' depths err with it.", "The remaining notes are on the crystal's structure and ground state.", "Without spin–orbit coupling, a wide gap in r²SCAN+rVV10 of an oxide of Bi is typically within about 10% of the measured edge of absorption.", "With spin–orbit coupling a gap in r²SCAN+rVV10 is usually too narrow, so it needn't be nearer the real one than the gap without."], "structure": {"cell": {"a": 5.621, "b": 11.016, "c": 5.702}, "sites": [["Bi", "4a", 0.016, 0.1102, 0], ["I", "4a", 0.0021, 0.368, 0.4776], ["O", "4a", 0.1177, 0.2189, 0.3859], ["O", "4a", 0.1531, 0.7017, 0.227], ["O", "4a", 0.2398, 0.001, 0.7359], ["O", "4a", 0.2418, 0.4315, 0.1342]], "relaxed_in": "r²SCAN+rVV10", "starting_structure": "a measured one from the Crystallography Open Database"}, "values": {"host_band_gap_eV": 3.54, "stable_charges": [1, -1], "further_charges_may_be_stable": true, "transition_levels": [{"charges": "+1/-1", "above_valence_band_eV": 2.27, "below_conduction_band_eV": 1.27}]}, "ground_state": {"method": "r²SCAN+rVV10", "program": "our DFT code", "energy_above_hull_meV_per_atom": 0, "magnetic_order": "none"}, "notes_on_the_results": {"notes": ["VASP then ran HSE06 on three of the defect's structures and on the perfect cell, with the atoms held. Those are the states that were stable in r²SCAN or might become so, and the hybrid hasn't tested any other charge. The valence-band top is the perfect cell's highest level, moved by r²SCAN's step from its k-point to the true top, and the gap of 3.5 eV is HSE06's by our DFT code. These values leave out spin–orbit coupling, which narrows the ground state's gap by 0.23 eV.", "As the Fermi level rises through the gap, the defect's charge goes from +1 to −1. (+1/−1) lies 2.27 eV above the valence-band top and 1.27 eV below the conduction-band bottom. It takes more than one electron at once, but there the charge 0 lies 0.10 eV higher, so near that a negative U isn't shown.", "Counting from the valence-band top, the study from r²SCAN+rVV10's energies, in the same gap, has (+1/−1) at 2.33 eV.", "At a charge of −1, it has 7 O at 2.32 to 2.87 Å, where Bi had 7 O at 2.27 to 2.76 Å. At a charge of +1, it has 7 O at 2.07 to 2.92 Å, where Bi had 7 O at 2.27 to 2.76 Å, and lies 0.3 Å off the site."], "on_the_method": {"known_error": "Twenty donors' levels were 0.13 eV from measured ones on average, but the eight deeper than 0.1 eV were 0.3 off and the worst 1.2."}}, "run_times": {"this_property": ["Our DFT code, r²SCAN single point (24 atoms, 24 k-points): 15 s on 4 vCPUs (AMD EPYC).", "Our DFT code, r²SCAN single point (24 atoms, 120 k-points): 10 s on 16 vCPUs (AMD EPYC).", "Our DFT code, r²SCAN single point with band energies, 3 runs (24 atoms, 24 k-points): from 13 s (bands at 48 k-points) to 21 s (bands at 61 k-points) on 16 vCPUs, summing to 54 s.", "Our DFT code, HSE06 single point with band energies (24 atoms, 24 k-points, bands at 4 k-points): 2.8 min on 16 vCPUs (AMD EPYC).", "Our DFT code, r²SCAN single point with band energies (24 atoms, 75 k-points, bands at 4 k-points): 31 s on 4 vCPUs (AMD EPYC).", "Our DFT code, r²SCAN DFPT Γ-point phonons, permittivity and Born charges with their ground state (24 atoms, 24 k-points, further k-points of its own for the field's response): 1.8 min on 16 vCPUs (AMD EPYC).", "Our DFT code, r²SCAN DFPT Γ-point phonons with their ground state (24 atoms, 100 k-points): 3.3 min on 16 vCPUs (AMD EPYC).", "pydefect, finite-size charge corrections, 10 runs: 2 s each on 4 vCPUs (Intel Xeon), summing to 20 s.", "Its runs, timed or not, include those on the perfect crystal, and the semilocal search for the defect's structures."]}}